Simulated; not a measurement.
{"molecule": "RuF2(NH2)", "what": "The cross section and rate for the ionisation of amidodifluororuthenium by electrons, with its polarisability, in the gas", "formula": "H2F2NRu", "ligands": {"NH2": "amido"}, "about": "Each species is calculated as one molecule in vacuum, in its lowest form found. Molecules are chosen to fill series, and some have never been made.", "series": ["The ions of MF2(NH2), in the gas", "The ions of RuF2X, in the gas", "The ions of RuFₙ(NH2), in the gas", "The ions of RuF₃₋ₙ(NH2)ₙ, in the gas"], "method": {"structure": "The lowest form found of the neutral, a doublet, from starts that the learned potential OrbMol-v2 proposed. It was relaxed in ωB97X-D3(BJ), in PySCF.", "cross_section": "The binary-encounter-Bethe (BEB) model of Kim and Rudd (Phys. Rev. A 50, 3954), a formula with no fitted constant, on the binding and kinetic energies of Hartree–Fock orbitals from PySCF 2.15.1. Those are in def2-TZVP. The level with the largest share (99%) of the orbital that ωB97X-D3(BJ)'s ion lacks is moved to ωB97M-V's vertical ionisation energy, as is any that lies above that, and the others keep Hartree–Fock's energies, which are often too deep. The rates depend strongly on those levels, so they're rougher than the peak. It's the total over all the ions that a collision gives, but leaves out excitation followed by autoionisation. Orbitals of like energies are listed together. Atoms beyond Ne have that basis uncontracted, and SBKJC core potentials, after Huo and Kim (Chem. Phys. Lett. 319, 576). Ionisation from those cores is left out.", "on_G₀W₀'s_levels": "The same sum, on ωB97X-D3(BJ)'s orbitals in that basis, with their binding energies from PySCF's G₀W₀ (density-fitted, by analytic continuation), and with no level moved. Each estimates a band of the photoelectron spectrum, without spin–orbit coupling, though beyond about 20 eV a real band often breaks up into satellites. Levels that DFT puts deeper than 40 eV only keep DFT's energies, and are marked so. A level's make-up is Löwdin's, in the free atoms' orbitals. Each spin has levels of its own, which only roughly stand for the ion's multiplets.", "dipole_and_polarisability": "ωB97M-V without its VV10 term, in PySCF, with all electrons in x2c-TZVPPall and diffuse functions. The polarisability is the electronic part alone, from the dipole in small static fields."}, "checks_against_measurements": ["On 1 measured peak cross section of a transition metal's compound, BEB on Hartree–Fock's levels is off by 0.30 Å² (2.0%), but that is too few to judge. BEB on G₀W₀'s levels is off by 9.7%.", "The rates, and the cross sections away from the peak, aren't checked.", "On 23 measured first photoelectron bands of transition metals' compounds (mostly closed shells), G₀W₀ is off by a mean of 0.25 eV (2.6%) and at most 0.7 eV, which passes the limit of 5% that was set beforehand. Their deeper levels aren't checked.", "On 16 measured polarisabilities (of hydrides, halides, three metallocenes and OsO4), ωB97M-V is off by a mean of 0.31 Å³ (3.6%), which passes the limit of 6% that was set beforehand, as do its trends. It had no case like this one, so this counts as unchecked."], "doubts": ["Some of these results are doubtful; see the notes after them."], "vertical_ionisation_energy_eV": {"ωB97M-V": 9.21, "PBE0-D3(BJ)": 8.98, "r²SCAN-D4": 8.67, "B2GP-PLYP-D3(BJ)": 9.34, "CCSD(T)": 9.04}, "Hartree–Fock_orbitals_[binding_eV,kinetic_eV,electrons]": [[12.0, 84.5, 1, "moved to the ionisation energy"], [12.3, 65.2, 3], [12.6, 75.4, 1], [12.9, 46.1, 1], [13.0, 75.2, 1], [15.9, 79.7, 3], [16.0, 73.2, 1], [16.8, 79.3, 2], [17.1, 66.8, 1], [17.5, 76.0, 4], [17.7, 56.4, 1], [17.7, 67.9, 1], [17.9, 77.3, 1], [19.7, 37.5, 2], [31.7, 52.4, 2], [40.9, 106.3, 4], [60.8, 61.1, 1], [62.3, 60.1, 2], [63.8, 60.2, 3], [90.3, 37.5, 2], [424.7, 601.9, 2], [714.0, 1013.4, 4]], "BEB_cross_section_Å²": {"10 eV": 0.0312, "12 eV": 0.115, "15 eV": 0.596, "20 eV": 1.94, "30 eV": 4.63, "50 eV": 7.3, "70 eV": 8.3, "100 eV": 8.68, "200 eV": 7.7, "500 eV": 4.96, "1000 eV": 3.13}, "its_peak": {"eV": 102, "Å²": 8.68}, "BEB_rate_coefficient_for_Maxwellian_electrons_m³_per_s": {"kT = 2 eV": {"value": 1e-16, "with_the_methods'_highest_and_lowest_ionisation_energies": [9.6e-17, 1.2e-16]}, "kT = 3 eV": {"value": 9.3e-16, "with_the_methods'_highest_and_lowest_ionisation_energies": [9.1e-16, 1e-15]}, "kT = 5 eV": {"value": 7.2e-15, "with_the_methods'_highest_and_lowest_ionisation_energies": [7.2e-15, 7.6e-15]}, "kT = 10 eV": {"value": 4.5e-14, "with_the_methods'_highest_and_lowest_ionisation_energies": [4.5e-14, 4.6e-14]}}, "on_G₀W₀'s_levels": {"G₀W₀_levels_[binding_eV,kinetic_eV,electrons,make-up]": [[9.1, 83.6, 1, "75% Ru 4d, 24% F 2p"], [9.5, 84.3, 1, "73% Ru 4d, 26% F 2p"], [9.8, 73.5, 1, "85% Ru 4d"], [9.9, 61.7, 1, "70% Ru 4d"], [10.2, 73.9, 1, "83% Ru 4d"], [11.7, 53.2, 2, "73% N 2p, 20% F 2p"], [13.8, 80.8, 4, "91% F 2p"], [14.2, 79.7, 2, "90% F 2p"], [14.6, 75.0, 2, "74% F 2p, 26% Ru 4d"], [15.3, 75.4, 3, "67% F 2p"], [15.5, 75.2, 1, "63% F 2p, 28% Ru 4d"], [16.0, 57.9, 2, "42% N 2p, 32% Ru 4d"], [18.2, 37.4, 2, "64% N 2p, 28% H 1s"], [27.7, 53.3, 2, "64% N 2s, 28% H 1s"], [34.9, 107.7, 4, "93% F 2s"], [53.2, 60.9, 1, "100% Ru 4p", "DFT's"], [54.9, 60.2, 3, "98% Ru 4p", "DFT's"], [55.7, 60.3, 2, "98% Ru 4p", "DFT's"], [78.4, 37.6, 2, "98% Ru 4s", "DFT's"], [393.6, 601.4, 2, "100% N 1s", "DFT's"], [672.6, 1012.9, 4, "100% F 1s", "DFT's"]], "BEB_cross_section_Å²": {"10 eV": 0.0665, "12 eV": 0.481, "15 eV": 1.37, "20 eV": 3.51, "30 eV": 6.68, "50 eV": 9.63, "70 eV": 10.6, "100 eV": 10.9, "200 eV": 9.42, "500 eV": 5.95, "1000 eV": 3.72}, "its_peak": {"eV": 93, "Å²": 10.9}, "BEB_rate_coefficient_for_Maxwellian_electrons_m³_per_s": {"kT = 2 eV": 2.5e-16, "kT = 3 eV": 2e-15, "kT = 5 eV": 1.3e-14, "kT = 10 eV": 6.8e-14}, "agreement": "Its first level, at 9.12 eV, is within 1% of ωB97M-V's vertical ionisation energy without its spin–orbit shift. Its peak is 26% above that on Hartree–Fock's levels, and its rate at kT = 3 eV is 115% above theirs."}, "in_ωB97M-V": {"dipole_moment_D": 3.9, "mean_polarisability_Å³": 6.7}, "atoms_in_ωB97X-D3(BJ)_Å": "Ru 0.000 0.000 0.000; F 0.492 -1.769 -0.252; F 0.948 1.485 -0.575; N -1.545 0.305 0.883; H -1.599 0.410 1.890; H -2.443 0.385 0.423", "notes_on_the_results": {"doubts": ["The methods disagree on the spin of RuF2(NH2): the quartet is lower in PBE0-D3(BJ) and r²SCAN-D4, by up to 0.06 eV. The relaxed RuF2(NH2) is taken as the doublet in every method.", "In the reference determinant of CCSD(T), RuF2(NH2)⁺ at the neutral's structure is a mixture of spins (⟨S²⟩ is 2.17, against 2.00 for a pure triplet), which makes CCSD(T) and B2GP-PLYP-D3(BJ) less sure."]}, "run_times": ["ωB97X-D3(BJ) relaxations of a neutral species, with its vibrations, and its single points in four functionals and with spin–orbit coupling, and its ions at that structure, its Hartree–Fock orbitals and its dipole in small fields, in PySCF (6 atoms): 945 s on 4 vCPUs (AMD EPYC).", "ωB97X-D3(BJ) single points of a neutral and its cation, with the neutral's Hartree–Fock orbitals and G0W0 levels, in PySCF (6 atoms): 56 s on 4 vCPUs (Intel Xeon)."]}